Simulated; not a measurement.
{"formula": "Ba2BiMnTe5", "space_group": "Cmc2_1", "property": "relaxed structure and formation energy", "method": {"name": "r²SCAN+rVV10", "program": "dft"}, "notes": ["A learned potential took the relaxation's first steps, and DFT finished it. No distortion of lower symmetry was looked for, except any that an order of spins or orbitals brings, so the crystal may be unstable against one.", "The values with spin–orbit coupling rest on a further run, with no atom moved and the spins started along c. All the others leave it out. In our tests on four compounds of Pb, formation energies lay 0.12 eV per atom below measured enthalpies on average without the coupling, and 0.03 below with it.", "The hull is built from a list of measured and predicted phases of these elements, in the same method. Most of those were relaxed by a learned potential and then loosely by DFT, which in a few left the potential's cell as it was.", "In our tests the cohesive energies of 22 transition metals missed by 0.4 eV per atom on average, and a compound carries its elements' errors in proportion.", "Without spin–orbit coupling, which lowers free atoms of Tl, Pb, Bi and Po, the cohesive energy is too high.", "The states at the Fermi level are averaged over about 0.1 eV.", "A label such as Ba1 counts that element's sites, in the structure's order.", "Our list of phases has no other structure of this formula, so none was compared.", "r²SCAN+rVV10 can give a metal moments that are too large, or that the real one lacks, and can choose the wrong order."], "structure": {"cell": {"a": 4.607, "b": 19.957, "c": 13.933}, "sites": [["Ba", "4a", 0, 0.1172, 0], ["Ba", "4a", 0, 0.1245, 0.3593], ["Bi", "4a", 0, 0.2004, 0.6624], ["Mn", "4a", 0, 0.4445, 0.2708], ["Te", "4a", 0, 0.0248, 0.6804], ["Te", "4a", 0, 0.2938, 0.0136], ["Te", "4a", 0, 0.3132, 0.3234], ["Te", "4a", 0, 0.3475, 0.6788], ["Te", "4a", 0, 0.4938, 0.938]], "relaxed_in": "r²SCAN+rVV10", "before_relaxation": {"source": "a calculated one from the Alexandria database", "space_group": "Cmc2_1", "cell": {"a": 4.64, "b": 20.26, "c": 14.126}, "sites": [["Ba", "4a", 0, 0.1172, 0], ["Ba", "4a", 0, 0.1228, 0.3582], ["Bi", "4a", 0, 0.2005, 0.66], ["Mn", "4a", 0, 0.4445, 0.2752], ["Te", "4a", 0, 0.0272, 0.6885], ["Te", "4a", 0, 0.2923, 0.011], ["Te", "4a", 0, 0.3153, 0.3198], ["Te", "4a", 0, 0.3472, 0.6784], ["Te", "4a", 0, 0.4944, 0.9385]]}}, "values": {"formation_energy_eV_per_atom": -1.11, "energy_above_hull_meV_per_atom": 51, "cohesive_energy_eV_per_atom": 3.66, "band_gap_eV": 0.0, "states_at_fermi_level_per_eV_per_atom": 0.35, "unenhanced_sommerfeld_coefficient_mJ_per_K2_per_mol_of_atoms": 0.82, "density_g_per_cm3": 6.1, "volume_Å3_per_atom": 35.58, "magnetic_order": "ferromagnetic", "kind_of_order_is_decided_in_this_method": true, "net_moment_μB_per_formula_unit": 4.0, "formation_energy_with_spin_orbit_eV_per_atom": -1.086, "band_gap_with_spin_orbit_eV": 0.0, "states_at_fermi_level_with_spin_orbit_per_eV_per_atom": 0.34, "dimensions_of_bonding": 3, "is_polar": true, "nearest_neighbours_Å": {"Mn–Te": 2.64, "Bi–Te": 2.95, "Ba–Te": 3.46}, "neighbours": {"Ba1 and Ba2": "8 Te at 3.46 to 3.89 Å", "Bi": "6 Te at 2.95 to 3.51 Å [BiTe₆ octahedron, uneven bonds, angles 82 to 96°]", "Mn": "4 Te (1 at 2.64, 2 at 2.70 and 1 at 2.72 Å) [MnTe₄ tetrahedron, angles 102 to 117°]", "Te1": "2 Mn at 2.70 Å (117° apart), 1 Bi at 3.51 Å and 2 Ba at 3.79 and 3.89 Å", "Te2": "2 Bi at 3.10 Å (96° apart) and 3 Ba (1 at 3.53 and 2 at 3.55 Å)", "Te3": "1 Mn at 2.72 Å, 2 Bi at 3.23 Å and 3 Ba (2 at 3.64 and 1 at 3.80 Å)", "Te4": "1 Bi at 2.95 Å and 4 Ba at 3.46 Å", "Te5": "1 Mn at 2.64 Å and 4 Ba at 3.48 Å"}, "shortest_distances_of_other_pairs_Å": {"Bi–Mn": 3.99}, "lowest_mixture_of_other_formulas": [{"formula": "BaBiTe3", "space_group": "P2_12_12_1", "share_of_atoms": 0.556, "formation_energy_eV_per_atom": -1.007, "structure_is_from": "OQMD"}, {"formula": "Ba2MnTe3", "space_group": "Pnma", "share_of_atoms": 0.333, "formation_energy_eV_per_atom": -1.617, "structure_is_from": "the Materials Project"}, {"formula": "MnTe", "space_group": "P4/nmm", "share_of_atoms": 0.111, "formation_energy_eV_per_atom": -0.568, "structure_is_from": "our own calculations"}], "energy_above_that_mixture_meV_per_atom": 51}, "notes_on_the_results": {"notes": ["Through its 8 Te, Ba1 shares faces with 3 Ba, edges with 3 Ba, 3 Bi and 2 Mn, and corners with 4 Ba, 3 Bi and 2 Mn. Through its 8 Te, Ba2 shares faces with 3 Ba, edges with 3 Ba, 3 Bi and 2 Mn, and corners with 4 Ba, 3 Bi and 1 Mn. Through its 6 Te, Bi shares edges with 6 Ba, 2 Bi and 2 Mn, and corners with 6 Ba. Through its 4 Te, Mn shares edges with 4 Ba and 2 Bi, and corners with 3 Ba and 2 Mn (Mn–Te–Mn 117°).", "The formation energy is relative to bcc Ba, rhombohedral Bi, antiferromagnetic δ-Mn (lower in r²SCAN+rVV10 than its usual form) and trigonal Te.", "The MnTe in the mixture lies 12 meV per atom below its usual form, which is in space group P6_3/mmc (COD 1537607)."], "on_the_method": {"known_error": "On compounds with a large volume per atom in our tests, it missed measured formation enthalpies by 0.06 eV per atom and volumes by 1.7% on average. Its competing phases and elements may have used any of our builds. Put on one zero, their energies agreed within 0.13 meV per atom in nine of ten, but about one magnetic run in fifty ended in another state."}}, "run_times": {"relaxation_and_ground_state": ["The learned potential PET-OMat, first guess at the structure, which DFT may not use (18 atoms): 8 s on 4 vCPUs (AMD EPYC).", "r²SCAN+rVV10 single point (18 atoms, 20 k-points, spin-polarised): 75 s on 4 vCPUs (Intel Xeon).", "r²SCAN+rVV10 single point, 11 runs (spin-polarised, light settings): from 29 s (36 atoms, 40 k-points) to 5.4 min (72 atoms, 40 k-points) on 16 vCPUs, summing to 16 min.", "r²SCAN+rVV10 relaxation, 3 runs (spin-polarised): from 79 s (18 atoms, 144 k-points, 2 steps) to 4.1 min (36 atoms, 72 k-points, 5 steps) on 16 vCPUs (Intel Xeon), summing to 8.4 min.", "r²SCAN+rVV10 single point with band energies, 2 runs (18 atoms, 144 k-points, spin-polarised): 97 s (bands at 15 k-points) and 3.2 min (bands at 99 k-points) on 16 vCPUs (Intel Xeon).", "r²SCAN+rVV10 single point with density of states (18 atoms, 60 k-points, 480-point k-mesh for the density of states, spin-polarised): 3.5 min on 16 vCPUs (Intel Xeon).", "r²SCAN+rVV10+SOC single point with density of states (18 atoms, 60 k-points, 480-point k-mesh for the density of states): 4.3 min on 16 vCPUs (Intel Xeon).", "Together these used 10 vCPU-hours."]}}